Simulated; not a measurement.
{"formula": "Hg2Mo2O7", "space_group": "P-1", "property": "Bader charges", "method": {"name": "r²SCAN, with Bader's analysis of the density", "program": "our DFT code", "known_error": "In our tests on over 100 crystals, our DFT code's and VASP's mean charges of an element differed by 0.01 e in the median, and by about 0.3 e at most, in perchlorates, where our DFT code's match a calculation with all the electrons."}, "notes": ["Sites are numbered by element in the order of the structure's list, and are given only where an element's atoms differ by 0.05 e or more.", "A Bader charge is not an oxidation state: in a salt it's usually smaller, and in an alloy it also counts how the atoms share the space.", "Our own script averages the atoms' charges, and gives any maximum of the density on a bond between two like atoms of a non-metal or metalloid to those atoms.", "The values leave out spin–orbit coupling.", "The remaining notes are on the crystal's structure and ground state.", "The gap in r²SCAN is typically 20 to 30% too narrow, by our tests."], "structure": {"cell": {"a": 7.075, "b": 7.173, "c": 8.173, "alpha": 64.68, "beta": 66.87, "gamma": 67.11}, "sites": [["Hg", "2i", 0.1259, 0.3249, 0.3792], ["Hg", "2i", 0.3172, 0.173, 0.6335], ["Mo", "2i", 0.2004, 0.6219, 0.8787], ["Mo", "2i", 0.3098, 0.8728, 0.1367], ["O", "2i", 0.0344, 0.5, 0.8364], ["O", "2i", 0.0963, 0.0955, 0.1646], ["O", "2i", 0.2031, 0.7855, 0.0094], ["O", "2i", 0.2685, 0.6836, 0.3548], ["O", "2i", 0.3234, 0.7524, 0.6536], ["O", "2i", 0.3991, 0.3923, 0.9458], ["O", "2i", 0.4692, 0.0455, 0.8487]], "relaxed_in": "r²SCAN", "starting_structure": "a calculated one from the Materials Project"}, "values": {"mean_charges_e": {"Hg": 0.67, "Mo": 2.81, "O": -1.0}, "charges_of_unlike_sites_e": {"Hg1": 0.65, "Hg2": 0.7, "O1": -1.09, "O2": -0.99, "O3": -1.08, "O4": -0.88, "O5": -0.87, "O6": -0.96, "O7": -1.1}, "mean_basin_volumes_Å3": {"Hg": 24.8, "Mo": 9.1, "O": 14.0}}, "ground_state": {"method": "r²SCAN", "program": "our DFT code", "energy_above_hull_meV_per_atom": 0, "magnetic_order": "none"}, "run_times": {"this_property": ["Our DFT code, r²SCAN single point with Bader charges (22 atoms, 144 k-points): 30 s on 16 vCPUs (AMD EPYC)."]}}